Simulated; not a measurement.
{"material": "amorphous SiO₂/largely crystalline HfO₂ with an oxide layer of 75% Mg and 25% Ta", "family": "dipole layers between amorphous silica and largely crystalline hafnia", "design": {"dopant": "Mg", "codopant": "Ta", "share": 25}, "added_cations_1e14_per_cm2": {"Mg": 5.44, "Ta": 1.81}, "method": "Learned potentials made this structure. NEP89 quenched the two films, and PET-MAD relaxed them, and then, with every mass set to 25 u, melted the middle of the stack at 5000 K, held it at 3200 K for 4.5 ps, cooled it to 1400 K in 9 ps and then to 100 K, and relaxed it. r²SCAN at 500 eV (PAW, Γ point, dipole correction) then relaxed it for up to 12 steps, towards 0.12 eV/Å. Atoms tagged 0 stayed where the potentials put them, and those tagged 2 moved as one body. The undoped stacks' and crystalline oxides' values were calculated beforehand in the DFT code, with the same PAW files. A threshold shift is the vacuum step of a blank, which is the same stack with a layer of HfO₂, less this stack's.", "check_against_measurements": "This method missed its check: for six elements, differences between mean shifts were 0.32 V off, where 0.25 was allowed and predicting no change gives 0.44. That supports a large change's direction, and not its size. The other quantities are unchecked.", "limits": "There is no silicon channel, gate metal or fixed charge, and the layer was put at the interface by hand. The potentials have no explicit long-range electrostatics. PET-MAD's energies favour large dipoles more than r²SCAN's do, so it probably exaggerates differences between layers. The slab's free faces can set its gap. The melt's height is fixed by an assumed volume for each oxide, which the added thickness mostly repeats.", "note": "This is one small glass. Its step scatters from glass to glass by 0.6 to 1.2 V, depending on the layer, so only the mean of many is a prediction. A state's shares are as the DFT code divides it among the atoms, and another division would give other shares.", "zero_of_the_shifts": "The blank only adds HfO₂ to HfO₂, which should shift nothing, yet its vacuum step lies 0.26 ± 0.05 V from that of the stack with no layer, for an unknown cause. So the zero of these shifts is unsure by about that much, and those from the blank were mostly more negative than the measured ones.", "threshold_shift_of_all_cells_V": {"mean": -0.267, "standard_error": 0.081, "cells": 128, "mean_from_the_stack_with_no_layer": -0.003}, "r2SCAN": {"vacuum_step_hafnia_less_silica_eV": -1.981, "slab_gap_eV": 3.988, "highest_filled_state_shares": {"O": 0.95, "Si": 0.02, "Hf": 0.02, "Ta": 0.0, "Mg": 0.02}, "lowest_empty_state_shares": {"O": 0.38, "Si": 0.0, "Hf": 0.26, "Ta": 0.36, "Mg": 0.0}, "threshold_shift_V": 0.48, "largest_force_left_eV_per_angstrom": 0.287, "dopants": {"Mg": {"effective_coordination_number": 3.98, "oxygen_bond_angstrom": 2.022, "share_of_its_oxygens_on_Si": 0.5, "share_of_its_oxygens_on_Hf": 0.61}, "Ta": {"effective_coordination_number": 5.37, "oxygen_bond_angstrom": 1.943, "share_of_its_oxygens_on_Si": 0.1, "share_of_its_oxygens_on_Hf": 0.7}}, "Si_O_Si_bridges": 40, "oxygens_on_one_Si": 16, "O_O_bonds": 0}, "structure_from_the_learned_potentials": {"cell_angstrom": [10.5, 10.5, 28.0], "elements": "O Si O O O O Si O O O Si O O O Si O O Si O Si O Si O O O Si O Si Si O Si Si O O O O Si O O O O O Si O O O O O Si Si Si Si O O O O O O O O Si O O Si Si Si O O Si O Si O O Hf O Hf Hf Hf Hf O Hf O Hf Hf O O Hf O Hf O Hf O Hf O O Hf O O O Hf O Hf O O O O O O O O O O Hf O O O O O O O O O O O Hf Hf Hf O Hf O O Hf O O O O Hf O Hf O Hf O O O O O Ta O O O Mg O O Mg O O O O Mg Mg Ta Mg Mg", "tags": "0101000010011010010001010111010000100011110111101101010110111110100100111122112212211212121122221111122122211221212221111222122111121211122221211111111111111111111", "positions_angstrom": [[2.121, 7.28, 5.004], [6.667, 8.299, 9.741], [10.264, 1.556, 7.738], [9.298, 9.514, 17.021], [2.691, 8.242, 7.493], [8.355, 8.876, 6.558], [4.831, 10.38, 5.887], [0.05, 10.174, 5.778], [8.964, 2.428, 11.366], [6.27, 8.581, 8.126], [0.687, 0.964, 6.515], [2.932, 8.005, 11.71], [1.609, 2.717, 9.494], [10.127, 7.461, 5.375], [1.538, 7.452, 11.227], [0.096, 8.623, 7.79], [5.405, 4.219, 6.153], [5.928, 5.195, 9.816], [1.073, 3.748, 7.343], [0.381, 2.865, 8.498], [3.674, 9.359, 5.309], [8.613, 3.861, 10.529], [3.021, 3.514, 5.48], [8.234, 8.406, 10.289], [0.8, 4.905, 5.02], [4.792, 4.744, 14.477], [6.093, 7.371, 13.41], [3.544, 10.092, 15.461], [0.868, 6.426, 5.587], [4.314, 6.054, 15.3], [1.425, 3.586, 5.768], [3.498, 0.993, 8.11], [4.831, 1.484, 5.413], [4.603, 10.494, 7.48], [5.589, 2.317, 11.986], [6.742, 6.724, 6.396], [9.913, 8.779, 6.328], [4.023, 2.496, 7.712], [3.235, 0.77, 9.7], [3.011, 2.563, 11.638], [7.304, 9.062, 15.236], [8.494, 5.078, 11.603], [6.857, 8.356, 6.64], [4.772, 4.528, 10.719], [0.37, 6.874, 14.848], [9.714, 3.706, 9.31], [6.248, 6.764, 10.312], [1.055, 6.288, 7.206], [4.426, 3.391, 11.86], [5.982, 8.792, 14.287], [1.317, 7.613, 8.096], [9.176, 8.709, 11.623], [0.813, 2.128, 5.365], [0.245, 8.464, 11.387], [2.126, 0.716, 7.257], [6.223, 1.99, 17.576], [10.444, 1.519, 13.432], [6.137, 9.443, 5.644], [8.996, 10.357, 11.842], [1.499, 7.157, 9.614], [0.662, 0.541, 14.591], [10.379, 9.656, 14.529], [2.301, 7.1, 17.276], [5.452, 5.758, 6.767], [9.928, 1.206, 11.895], [3.242, 7.932, 5.975], [4.287, 6.706, 6.16], [5.791, 9.353, 10.576], [4.372, 2.923, 6.169], [5.309, 5.519, 8.373], [2.193, 1.702, 10.572], [7.176, 4.124, 9.739], [4.356, 2.218, 19.278], [4.074, 5.861, 17.26], [2.55, 3.445, 20.975], [4.3, 4.86, 21.461], [2.551, 8.612, 18.731], [9.649, 3.218, 18.878], [4.299, 10.107, 21.475], [6.054, 5.972, 21.181], [6.151, 8.517, 18.916], [9.548, 3.442, 20.979], [0.799, 4.857, 21.461], [4.456, 0.808, 17.815], [7.848, 3.8, 16.206], [2.549, 0.72, 21.179], [9.468, 8.481, 18.805], [4.298, 8.733, 22.946], [9.273, 8.212, 15.282], [7.796, 3.484, 22.934], [7.739, 0.392, 16.916], [2.364, 4.604, 17.322], [9.55, 2.191, 22.563], [2.549, 8.694, 20.991], [4.296, 3.488, 22.932], [0.801, 10.105, 21.475], [0.41, 1.531, 15.858], [6.021, 9.881, 17.496], [0.864, 4.701, 19.374], [8.021, 5.509, 17.039], [5.689, 9.862, 13.134], [7.802, 4.857, 21.465], [0.799, 6.292, 22.992], [7.879, 9.755, 19.373], [4.3, 1.048, 22.992], [6.047, 3.447, 20.977], [6.047, 8.695, 20.992], [0.765, 7.275, 19.23], [6.005, 5.183, 17.516], [0.8, 1.047, 22.993], [0.802, 3.486, 22.932], [7.681, 7.285, 18.542], [2.55, 7.438, 22.57], [4.194, 4.711, 19.24], [7.805, 6.291, 22.995], [9.549, 0.714, 21.184], [6.052, 0.72, 21.181], [9.428, 4.571, 13.94], [7.845, 4.314, 19.244], [7.808, 1.382, 15.278], [0.83, 2.174, 19.139], [9.551, 5.97, 21.177], [9.548, 8.691, 20.99], [4.3, 6.293, 22.99], [5.927, 3.574, 18.843], [7.798, 10.105, 21.477], [6.05, 2.195, 22.562], [6.362, 4.639, 14.024], [2.555, 3.208, 18.907], [9.027, 1.586, 17.991], [4.175, 9.882, 19.358], [2.55, 2.196, 22.561], [2.703, 1.877, 17.395], [2.548, 5.972, 21.176], [8.068, 6.486, 15.285], [4.474, 8.823, 15.048], [7.714, 5.929, 13.31], [7.8, 1.046, 22.996], [9.551, 7.438, 22.57], [0.8, 8.733, 22.946], [6.052, 7.44, 22.572], [0.816, 9.785, 19.064], [7.795, 8.732, 22.948], [4.457, 7.454, 18.491], [4.517, 0.859, 15.733], [1.13, 6.065, 12.071], [0.604, 5.396, 13.782], [8.762, 7.814, 12.963], [2.283, 0.168, 14.548], [4.003, 4.345, 13.127], [4.784, 8.284, 11.96], [9.81, 7.055, 17.202], [2.96, 9.755, 17.013], [6.32, 2.67, 15.568], [1.631, 4.153, 14.611], [9.96, 4.568, 17.346], [0.863, 0.953, 11.142], [4.546, 3.562, 15.594], [2.655, 2.945, 15.735], [6.072, 0.509, 11.703], [0.834, 5.956, 17.844], [9.264, 2.804, 15.135], [0.579, 0.808, 17.726]]}, "structure_after_r2SCAN": {"cell_angstrom": [10.5, 10.5, 28.0], "elements": "O Si O O O O Si O O O Si O O O Si O O Si O Si O Si O O O Si O Si Si O Si Si O O O O Si O O O O O Si O O O O O Si Si Si Si O O O O O O O O Si O O Si Si Si O O Si O Si O O Hf O Hf Hf Hf Hf O Hf O Hf Hf O O Hf O Hf O Hf O Hf O O Hf O O O Hf O Hf O O O O O O O O O O Hf O O O O O O O O O O O Hf Hf Hf O Hf O O Hf O O O O Hf O Hf O Hf O O O O O Ta O O O Mg O O Mg O O O O Mg Mg Ta Mg Mg", "tags": "0101000010011010010001010111010000100011110111101101010110111110100100111122112212211212121122221111122122211221212221111222122111121211122221211111111111111111111", "positions_angstrom": [[2.121, 7.28, 5.004], [6.726, 8.289, 9.695], [10.264, 1.556, 7.738], [9.259, 9.912, 16.725], [2.691, 8.242, 7.493], [8.355, 8.876, 6.558], [4.831, 10.38, 5.887], [0.05, 10.174, 5.778], [8.872, 2.437, 11.227], [6.27, 8.581, 8.126], [0.687, 0.964, 6.515], [2.939, 8.174, 11.631], [1.618, 2.781, 9.499], [10.127, 7.461, 5.375], [1.551, 7.585, 11.19], [0.096, 8.623, 7.79], [5.405, 4.219, 6.153], [5.914, 5.214, 9.817], [1.073, 3.748, 7.343], [0.381, 2.865, 8.498], [3.674, 9.359, 5.309], [8.59, 3.895, 10.436], [3.021, 3.514, 5.48], [8.318, 8.368, 10.146], [0.8, 4.905, 5.02], [4.828, 4.938, 14.381], [6.103, 7.576, 13.249], [3.558, 10.396, 15.205], [0.868, 6.426, 5.587], [4.228, 6.316, 14.93], [1.425, 3.586, 5.768], [3.498, 0.993, 8.11], [4.831, 1.484, 5.413], [4.603, 10.494, 7.48], [5.671, 2.314, 11.819], [6.742, 6.724, 6.396], [9.913, 8.779, 6.328], [4.023, 2.496, 7.712], [3.217, 0.759, 9.686], [3.031, 2.528, 11.613], [7.316, 9.289, 14.971], [8.534, 5.121, 11.497], [6.857, 8.356, 6.64], [4.779, 4.589, 10.792], [0.623, 6.763, 15.174], [9.704, 3.735, 9.248], [6.293, 6.772, 10.296], [1.055, 6.288, 7.206], [4.467, 3.331, 11.815], [5.958, 8.99, 14.108], [1.317, 7.613, 8.096], [9.209, 8.786, 11.457], [0.813, 2.128, 5.365], [0.286, 8.634, 11.267], [2.126, 0.716, 7.257], [6.286, 2.376, 17.371], [10.418, 1.584, 13.216], [6.137, 9.443, 5.644], [8.896, 10.418, 11.671], [1.498, 7.156, 9.617], [0.653, 0.665, 14.371], [10.508, 9.702, 14.293], [2.392, 7.666, 16.929], [5.452, 5.758, 6.767], [9.875, 1.248, 11.728], [3.242, 7.932, 5.975], [4.287, 6.706, 6.16], [5.944, 9.404, 10.526], [4.372, 2.923, 6.169], [5.309, 5.519, 8.373], [2.183, 1.708, 10.531], [7.143, 4.135, 9.688], [4.366, 2.79, 18.895], [4.067, 6.396, 16.948], [2.572, 4.028, 20.618], [4.322, 5.442, 21.104], [2.552, 9.095, 18.431], [9.715, 3.767, 18.562], [4.322, 10.689, 21.117], [6.076, 6.554, 20.823], [6.123, 9.036, 18.594], [9.571, 4.024, 20.622], [0.822, 5.44, 21.104], [4.469, 1.312, 17.502], [7.812, 4.181, 16.219], [2.572, 1.302, 20.821], [9.476, 8.97, 18.515], [4.321, 9.315, 22.589], [9.168, 8.525, 15.107], [7.818, 4.067, 22.576], [7.799, 0.878, 16.827], [2.392, 5.187, 16.988], [9.573, 2.773, 22.206], [2.571, 9.276, 20.634], [4.318, 4.07, 22.574], [0.823, 10.688, 21.117], [0.373, 1.631, 15.624], [6.01, 10.343, 17.124], [0.854, 5.302, 18.984], [8.036, 5.975, 16.887], [5.57, 10.062, 12.989], [7.824, 5.44, 21.107], [0.822, 6.874, 22.634], [7.881, 10.354, 18.997], [4.323, 1.631, 22.634], [6.069, 4.03, 20.62], [6.07, 9.277, 20.634], [0.792, 7.843, 18.757], [6.028, 5.83, 17.238], [0.823, 1.63, 22.636], [0.825, 4.068, 22.574], [7.668, 7.812, 18.358], [2.572, 8.021, 22.213], [4.221, 5.256, 18.873], [7.828, 6.874, 22.637], [9.572, 1.297, 20.826], [6.074, 1.302, 20.823], [9.457, 4.81, 13.88], [7.874, 4.87, 18.931], [7.891, 1.761, 15.113], [0.886, 2.745, 18.874], [9.573, 6.552, 20.819], [9.57, 9.273, 20.632], [4.322, 6.875, 22.633], [5.954, 4.108, 18.443], [7.821, 10.687, 21.119], [6.072, 2.778, 22.204], [6.382, 4.826, 13.881], [2.578, 3.784, 18.52], [9.151, 2.112, 17.69], [4.214, 10.445, 19.031], [2.573, 2.778, 22.203], [2.683, 2.354, 17.066], [2.571, 6.554, 20.818], [8.114, 6.746, 15.041], [4.519, 9.084, 15.0], [7.756, 6.102, 13.126], [7.822, 1.629, 22.639], [9.574, 8.02, 22.213], [0.822, 9.315, 22.589], [6.074, 8.023, 22.215], [0.847, 10.348, 18.812], [7.818, 9.314, 22.59], [4.445, 7.976, 18.257], [4.405, 1.287, 15.346], [1.142, 6.291, 12.156], [0.703, 5.473, 13.822], [8.826, 7.926, 12.816], [2.295, 0.388, 14.248], [4.05, 4.096, 13.225], [4.77, 8.501, 11.832], [9.65, 7.495, 16.978], [2.957, 10.24, 16.754], [6.477, 3.084, 15.312], [1.632, 4.038, 14.402], [10.026, 4.962, 16.95], [0.798, 0.96, 10.975], [4.693, 3.938, 15.679], [3.037, 2.853, 15.136], [6.373, 0.562, 11.593], [0.865, 6.49, 17.318], [9.372, 3.138, 15.25], [0.802, 1.349, 17.498]]}, "run_times": ["melt and quench of 2 cells with the learned potential PET-MAD, 64 runs (163 atoms): 2,509 to 5,820 s each on 4 vCPUs (AMD EPYC, Intel Xeon).", "r²SCAN relaxation, 128 runs (163 atoms): 96 to 949 s each on 16 vCPUs (AMD EPYC, Intel Xeon).", "HSE06 single point, 4 runs (163 atoms): 372 to 1,101 s each on 16 vCPUs (AMD EPYC, Intel Xeon)."]}